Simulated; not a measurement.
{"formula": "C8H6AgNO2", "space_group": "P2_1/c", "property": "orbital make-up of the electronic states", "method": {"name": "r²SCAN+rVV10, with Löwdin's projections of the states", "program": "our DFT code", "known_error": "In our tests on 61 crystals, our DFT code and VASP agreed within 0.05 eV on a centre and 1 point on a share nine times in ten, but another choice of orbitals often changes a share by 10 to 60% of itself, and typically moves a centre by 0.1 eV, or by 0.3 for an early metal's d and 0.7 for a metal's p."}, "notes": ["Our DFT code projects the states on free atoms' orbitals, made orthogonal by Löwdin's method, and our own script averages over energy, so counts and shares are approximate.", "A shell's centre is the mean energy of the middle 80% of its filled states, over all its element's atoms, and its marks are the means around their 10% and 90% points. Its count includes its share of the bonds, so a formally empty shell has one too.", "Energies are from the valence-band top, and states are counted down to −12 eV. A shell may have gaps between its marks, so its centre is a mean and needn't be a level. Weight in a distant band can pull a mark far out, and the centre too.", "The shares of the highest filled and the lowest empty state are means over any states that are degenerate with them. Those within 0.3 eV can differ, since a flatter band nearby can outweigh that state.", "The rest of the states lies in shells that aren't named, such as most elements' outer s, or in no orbital, as between the atoms. Most metals' empty p shells aren't projected on, so their neighbours' counts and shares take in part of that weight.", "The remaining notes are on the crystal's structure and ground state.", "r²SCAN+rVV10 puts Cu's and Ag's filled d levels too high, so such a compound's gap is typically 0.6 to 1.1 eV too narrow, and can close."], "caution": "Some of these results are doubtful; see the notes after them.", "structure": {"cell": {"a": 9.715, "b": 11.434, "c": 6.638, "beta": 109.11}, "sites": [["Ag", "4e", 0.2061, 0.1783, 0.0168], ["C", "4e", 0.1285, 0.5771, 0.418], ["C", "4e", 0.1435, 0.697, 0.4172], ["C", "4e", 0.2037, 0.5471, 0.9895], ["C", "4e", 0.2356, 0.08, 0.4969], ["C", "4e", 0.282, 0.7532, 0.0028], ["C", "4e", 0.3073, 0.6276, 0.0073], ["C", "4e", 0.3738, 0.5514, 0.5897], ["C", "4e", 0.3992, 0.6703, 0.5859], ["O", "4e", 0.1357, 0.146, 0.5246], ["O", "4e", 0.35, 0.1181, 0.4747], ["N", "4e", 0.241, 0.5042, 0.5051], ["H", "4e", 0.0231, 0.5368, 0.3447], ["H", "4e", 0.0478, 0.7504, 0.345], ["H", "4e", 0.093, 0.5718, 0.9763], ["H", "4e", 0.4183, 0.5998, 0.029], ["H", "4e", 0.4619, 0.4915, 0.6651], ["H", "4e", 0.5092, 0.7037, 0.6549]], "relaxed_in": "r²SCAN+rVV10", "starting_structure": "a measured one from the Crystallography Open Database"}, "values": {"filled_shells": {"Ag 4d": {"electrons_per_atom": 9.8, "centre_eV": -2.04, "lower_mark_eV": -3.5, "upper_mark_eV": -0.8}, "C 2p": {"electrons_per_atom": 2.6, "centre_eV": -5.18, "lower_mark_eV": -9.4, "upper_mark_eV": -1.5}, "O 2p": {"electrons_per_atom": 4.7, "centre_eV": -3.27, "lower_mark_eV": -6.9, "upper_mark_eV": -0.6}, "N 2p": {"electrons_per_atom": 3.6, "centre_eV": -5.11, "lower_mark_eV": -10.1, "upper_mark_eV": -1.4}, "H 1s": {"electrons_per_atom": 0.7, "centre_eV": -6.14, "lower_mark_eV": -9.9, "upper_mark_eV": -3.5}}, "shares_within_0.3_eV_of_the_valence_band_top_percent": {"Ag 4d": 38, "O 2p": 37, "N 2p": 6, "C 2p": 4, "H 1s": 1, "the rest": 14}, "shares_within_0.3_eV_of_the_conduction_band_bottom_percent": {"C 2p": 72, "N 2p": 13, "O 2p": 9, "Ag 4d": 1, "the rest": 4}, "shares_of_the_highest_filled_state_percent": {"Ag 4d": 42, "O 2p": 33, "N 2p": 6, "C 2p": 4, "H 1s": 1, "the rest": 15}, "shares_of_the_lowest_empty_state_percent": {"C 2p": 74, "N 2p": 11, "O 2p": 10, "Ag 4d": 1, "H 1s": 1, "the rest": 4}}, "ground_state": {"method": "r²SCAN+rVV10", "program": "our DFT code", "energy_above_hull_meV_per_atom": 265, "magnetic_order": "none"}, "notes_on_the_results": {"notes": ["What a shell has below the lowest energy that is counted, as in the 2s bands of N, O and F, is left out, so its count can be short. That limit may run through a band here, so the marks and centres of N 2p may depend on it.", "The remaining notes are on the crystal's structure and ground state.", "Its volume ends 6% smaller than in the measured structure from which it began. The calculation leaves out thermal and zero-point expansion."]}, "run_times": {"this_property": ["Our DFT code, r²SCAN+rVV10 single point with density of states (72 atoms, 36 k-points, 270-point k-mesh for the density of states): 2.3 min on 16 vCPUs (AMD EPYC)."]}}